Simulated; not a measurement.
{"formula": "LaGaTe2", "space_group": "P2_1/m", "property": "band gap under pressure", "method": {"name": "r²SCAN+rVV10, from cells of slightly less and more volume with the shape and atoms relaxed, at 0 K", "program": "dft", "known_error": "In our tests of r²SCAN on nine mostly stiff crystals without moments, the gap's dE/d ln V was on average 1.0 eV from the measured one and its dE/dP 7 meV per GPa, though a soft crystal's error per GPa can be many times that."}, "notes": ["The slopes leave out spin–orbit coupling, which can change them.", "The remaining notes are on the crystal's structure and ground state.", "The gap in r²SCAN+rVV10 is typically 20 to 30% too narrow, by our tests."], "values": {"gap_slope_with_pressure_meV_per_GPa": -27.7, "gap_slope_with_log_volume_eV": 1.39, "least_direct_gap_slope_with_log_volume_eV": 1.3, "hydrostatic_bulk_modulus_GPa": 50.2}, "structure": {"cell": {"a": 6.293, "b": 4.503, "c": 8.839, "beta": 110.32}, "sites": [["La", "2e", 0.1359, 0.25, 0.2919], ["Ga", "2e", 0.2663, 0.25, 0.8125], ["Te", "2e", 0.7043, 0.25, 0.4207], ["Te", "2e", 0.7241, 0.25, 0.9306]], "relaxed_in": "r²SCAN+rVV10", "starting_structure": "a calculated one from the Alexandria database"}, "ground_state": {"method": "r²SCAN+rVV10", "program": "dft", "energy_above_hull_meV_per_atom": 23, "band_gap_eV": 1.27, "band_gap_with_spin_orbit_eV": 1.21, "magnetic_order": "none"}, "notes_on_the_results": {"notes": ["With 2% less and more volume (steps of 0.02 in ln V), and the shape and atoms relaxed, the pressure changes by +1.05 and −0.96 GPa, which is a bulk modulus of 50.2 GPa. Each 1% of volume changes a by 0.28%, b by 0.44% and c by 0.28%, and the angles too.", "The r²SCAN+rVV10 gap changes by −28 meV when squeezed and by +28 meV when stretched, so dE/d ln V is 1.39 eV and dE/dP is −27.7 meV per GPa.", "The least direct gap changes by −26 meV when squeezed and by +26 meV when stretched, so its dE/d ln V is 1.30 eV and its dE/dP is −25.9 meV per GPa."]}, "run_times": {"this_property": ["r²SCAN+rVV10 relaxation in a fixed cell, 7 runs (8 atoms, 160 k-points): from 9 s (5 steps) to 28 s (6 steps) on 16 vCPUs, summing to 1.8 min.", "r²SCAN+rVV10 single point with band energies, 3 runs (8 atoms, 36 k-points, bands at 60 k-points): 14 to 15 s each on 4 vCPUs (Intel Xeon), summing to 43 s.", "Together these used 32 vCPU-minutes."]}}